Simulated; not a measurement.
{"formula": "C14H10F2O4S2", "space_group": "P-1", "property": "refractive index and optical absorption", "method": {"name": "r²SCAN+rVV10 by independent particles, moved to HSE06's gap, without excitons, local fields, phonons or spin–orbit coupling", "program": "dft", "known_error": "In our tests on three crystals of molecules or rare-gas atoms the refractive index was 6 to 9% too high, partly because their relaxed cells are denser than the measured ones."}, "notes": ["Local fields, which are strong in a molecule or a molecular ion, would lower the index most along its bonds, and can halve the birefringence, though they hardly changed a carbonate's.", "The onsets rest on HSE06's gap, which is too narrow in such crystals, and leave out excitons, which lower a real edge and so take back much of that error, or reverse it. In our two tests, that gap lay 0.3 and 0.4 eV above the measured edge of absorption.", "Coordinates of k are in the reciprocal axes of the conventional cell.", "The remaining notes are on the crystal's structure and ground state.", "In a crystal of molecules, the gap in r²SCAN+rVV10 was typically 35 to 45% narrower than by G₀W₀ in our tests."], "values": {"refractive_index_at_long_wavelengths": 1.81, "electronic_permittivity": 3.27, "refractive_index_at_589_nm": 1.88, "refractive_index_at_589_nm_by_polarisation": {"at 33° from a": 1.61, "at 34° from b": 1.91, "at 19° from c": 2.1}, "birefringence_at_long_wavelengths": 0.361, "birefringence_at_589_nm": 0.49, "abbe_number": 11, "onset_of_direct_absorption_at_1_per_μm_eV": 3.28, "onset_above_band_gap_eV": 0.06, "onset_of_direct_absorption_at_10_per_μm_eV": 3.31, "direct_absorption_at_589_nm_per_μm": 0, "efficiency_of_an_ideal_solar_cell_0.5_μm_thick_by_direct_absorption_percent": 2.0}, "structure": {"cell": {"a": 6.697, "b": 10.086, "c": 10.554, "alpha": 101.58, "beta": 104.42, "gamma": 99.44}, "sites": [["C", "2i", 0.0732, 0.444, 0.1564], ["C", "2i", 0.1673, 0.4361, 0.2989], ["C", "2i", 0.25, 0.0068, 0.1262], ["C", "2i", 0.2554, 0.7973, 0.6479], ["C", "2i", 0.2571, 0.8973, 0.3133], ["C", "2i", 0.2681, 0.8529, 0.4351], ["C", "2i", 0.2687, 0.3519, 0.7139], ["C", "2i", 0.2856, 0.8769, 0.0941], ["C", "2i", 0.2884, 0.814, 0.2027], ["C", "2i", 0.3048, 0.6659, 0.2002], ["C", "2i", 0.3234, 0.6985, 0.5723], ["C", "2i", 0.3301, 0.7317, 0.4493], ["C", "2i", 0.3662, 0.3256, 0.8484], ["C", "2i", 0.4125, 0.6512, 0.3446], ["H", "2i", 0.0965, 0.6005, 0.8807], ["H", "2i", 0.0801, 0.4801, 0.3661], ["H", "2i", 0.102, 0.2999, 0.674], ["H", "2i", 0.1499, 0.391, 0.0878], ["H", "2i", 0.1679, 0.3295, 0.3052], ["H", "2i", 0.285, 0.4635, 0.7236], ["H", "2i", 0.3106, 0.8305, -0.0004], ["H", "2i", 0.3024, 0.3764, 0.9256], ["H", "2i", 0.3383, 0.2136, 0.8412], ["H", "2i", 0.3745, 0.6106, 0.6034], ["O", "2i", 0.0949, 0.5871, 0.1523], ["O", "2i", 0.368, 0.295, 0.6162], ["O", "2i", 0.3838, 0.5095, 0.3459], ["O", "2i", 0.4106, 0.6146, 0.1073], ["S", "2i", 0.2012, 0.931, 0.5752], ["S", "2i", 0.2187, 0.0553, 0.2851], ["F", "2i", 0.2374, 0.0961, 0.0486], ["F", "2i", 0.2353, 0.8021, 0.7714]], "relaxed_in": "r²SCAN+rVV10", "starting_structure": "a measured one from the Crystallography Open Database"}, "ground_state": {"method": "r²SCAN+rVV10", "program": "dft", "energy_above_hull_meV_per_atom": 350, "magnetic_order": "none"}, "notes_on_the_results": {"notes": ["Every transition is moved up by 0.69 eV, which makes the least direct gap 3.28 eV, as in HSE06. The band gap in HSE06 is 3.22 eV, and without phonons nothing is absorbed between the two.", "The transition across r²SCAN+rVV10's least direct gap, at a point near k = (−0.16, 0.47, 0.27), is weak: its Kane energy 2|p|²/m is 0.16 eV, as a mean over polarisations. The first transition at that point whose mean Kane energy is 1 eV or more lies 0.23 eV higher. But absorption is strong just above that gap, so the transition across the least direct gap doesn't describe the edge.", "Some polarisation reaches 1 per μm at 3.28 eV, and each has done so by 4.14 eV. But they don't all reach it at once until 4.99 eV.", "Up to 10 eV, the mean ε₂, smoothed by 0.1 eV, has 5 peaks, of which the lowest in energy and the most prominent are 4.9 at 3.5 eV, 1.5 at 5.0 eV, 2.2 at 6.6 eV and 2.0 at 8.2 eV.", "The remaining notes are on the crystal's structure and ground state.", "Its volume ends 6% smaller than in the measured structure from which it began. The calculation leaves out thermal and zero-point expansion."]}, "run_times": {"this_property": ["HSE06 single point with band energies (64 atoms, 16 k-points, bands at 5 k-points): 89 s on 32 vCPUs (Intel Xeon).", "r²SCAN+rVV10 single point with independent-particle optics (64 atoms, 36 k-points, 18-point k-mesh for the optics, 274 bands, k·p interpolation between the k-points): 63 s on 16 vCPUs (Intel Xeon).", "r²SCAN+rVV10 single point with independent-particle optics (64 atoms, 36 k-points, 1 k-point for the optics, 91 empty bands): 61 s on 16 vCPUs (Intel Xeon).", "Together these used 81 vCPU-minutes."]}}